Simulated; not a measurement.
{"formula": "La4PdAu3", "space_group": "Pmm2", "property": "relaxed structure and formation energy", "method": {"name": "r²SCAN", "program": "our DFT code", "known_error": "On alloys and other crystals with few anions or none in our tests, it missed measured formation enthalpies by 0.05 eV per atom and volumes by 1.5% on average. Its competing phases and elements may have used any of our builds. Put on one zero, their energies agreed within 0.13 meV per atom in nine of ten, but about one magnetic run in fifty ended in another state."}, "notes": ["A learned potential took the relaxation's first steps, and DFT finished it. No distortion of lower symmetry was looked for, except any that an order of spins or orbitals brings, so the crystal may be unstable against one.", "The values with spin–orbit coupling rest on a further run, with no atom moved. All the others leave it out. In our tests on six compounds, our DFT code and VASP differed by 0.01 eV per atom on average in the coupling's effect on the formation energy.", "The hull is built from a list of measured and predicted phases of these elements, in the same method. Most of those were relaxed by a learned potential and then loosely by DFT, which in a few left the potential's cell as it was.", "In our tests the cohesive energies of 22 transition metals missed by 0.4 eV per atom on average, and a compound carries its elements' errors in proportion.", "The states at the Fermi level are averaged over about 0.1 eV.", "A label such as La1 counts that element's sites, in the structure's order.", "The formation energy is relative to double hcp La, fcc Pd (ferromagnetic in r²SCAN, unlike the real metal; the moments lower that metal by about 10 meV per Pd atom) and fcc Au.", "Our list of phases has no other structure of this formula, so none was compared."], "values": {"formation_energy_eV_per_atom": -0.882, "energy_above_hull_meV_per_atom": 4, "cohesive_energy_eV_per_atom": 4.64, "band_gap_eV": 0.0, "states_at_fermi_level_per_eV_per_atom": 0.81, "unenhanced_sommerfeld_coefficient_mJ_per_K2_per_mol_of_atoms": 1.91, "density_g_per_cm3": 9.56, "volume_Å3_per_atom": 27.21, "magnetic_order": "none", "formation_energy_with_spin_orbit_eV_per_atom": -0.905, "band_gap_with_spin_orbit_eV": 0.0, "states_at_fermi_level_with_spin_orbit_per_eV_per_atom": 0.77, "dimensions_of_bonding": 3, "is_polar": true, "nearest_neighbours_Å": {"Pd–Au": 3.1, "La–Pd": 3.11, "Au–Au": 3.12, "La–Au": 3.15}, "neighbours": {"La1": "1 Pd at 3.11 Å, 6 Au (4 at 3.17 and 2 at 3.30 Å) and 8 La (2 at 3.97, 2 at 3.99 and 4 at 4.03 Å)", "La2": "7 Au (4 at 3.15, 1 at 3.20 and 2 at 3.25 Å) and 4 La (2 at 3.97 and 2 at 3.99 Å)", "La3": "5 Au (4 at 3.15 and 1 at 3.24 Å), 2 Pd at 3.19 Å and 4 La (2 at 3.85 and 2 at 3.99 Å)", "La4": "4 Pd at 3.15 Å, 3 Au (1 at 3.18 and 2 at 3.21 Å) and 8 La (2 at 3.85, 2 at 3.99 and 4 at 4.03 Å)", "Pd": "2 Au at 3.10 Å and 7 La (1 at 3.11, 4 at 3.15 and 2 at 3.19 Å)", "Au1": "2 Pd at 3.10 Å and 7 La (4 at 3.15, 1 at 3.20 and 2 at 3.21 Å)", "Au2 and Au3": "2 Au at 3.12 Å and 7 La at 3.15 to 3.30 Å"}, "shortest_distances_of_other_pairs_Å": {"Pd–Pd": 3.99}, "lowest_mixture_of_other_formulas": [{"formula": "LaAu", "space_group": "Cmcm", "share_of_atoms": 0.75, "formation_energy_eV_per_atom": -0.9, "structure_is_from": "the Materials Project"}, {"formula": "LaPd", "space_group": "Cmcm", "share_of_atoms": 0.25, "formation_energy_eV_per_atom": -0.844, "structure_is_from": "the Materials Project"}], "energy_above_that_mixture_meV_per_atom": 4}, "structure": {"cell": {"a": 3.987, "b": 4.766, "c": 11.456}, "sites": [["La", "1a", 0, 0, 0], ["La", "1b", 0, 0.5, 0.277], ["La", "1c", 0.5, 0, 0.5118], ["La", "1d", 0.5, 0.5, 0.7757], ["Pd", "1a", 0, 0, 0.7287], ["Au", "1b", 0, 0.5, 0.5563], ["Au", "1c", 0.5, 0, 0.2291], ["Au", "1d", 0.5, 0.5, 0.0528]], "relaxed_in": "r²SCAN", "before_relaxation": {"source": "a calculated one from the Alexandria database", "space_group": "Pmm2", "cell": {"a": 3.99, "b": 4.812, "c": 11.439}, "sites": [["La", "1a", 0, 0, 0], ["La", "1b", 0, 0.5, 0.2781], ["La", "1c", 0.5, 0, 0.5122], ["La", "1d", 0.5, 0.5, 0.7761], ["Pd", "1a", 0, 0, 0.7294], ["Au", "1b", 0, 0.5, 0.5568], ["Au", "1c", 0.5, 0, 0.2295], ["Au", "1d", 0.5, 0.5, 0.0535]]}}, "notes_on_the_results": {"notes": ["The relaxed crystal is itself among the listed phases, one from Alexandria.", "No lower state came from starting with parallel or opposed spins."]}, "run_times": {"relaxation_and_ground_state": ["The learned potential PET-MAD, first guess at the structure, which DFT may not use (8 atoms): 12 s on 4 vCPUs (Intel Xeon).", "Our DFT code, r²SCAN single point, 18 runs (8 atoms): from 18 s (180 k-points, light settings) to 42 s (432 k-points) on 4 vCPUs (AMD EPYC), summing to 10 min.", "Our DFT code, r²SCAN relaxation (8 atoms, 168 k-points, 5 steps): 16 s on 16 vCPUs (AMD EPYC).", "Our DFT code, r²SCAN single point with band energies (8 atoms, 210 k-points, bands at 210 k-points): 13 s on 16 vCPUs (AMD EPYC).", "Our DFT code, r²SCAN single point with density of states (8 atoms, 96 k-points, 768-point k-mesh for the density of states): 17 s on 16 vCPUs (AMD EPYC).", "Our DFT code, r²SCAN+SOC single point with density of states (8 atoms, 96 k-points, 768-point k-mesh for the density of states): 51 s on 16 vCPUs (AMD EPYC).", "Together these used 68 vCPU-minutes."]}}